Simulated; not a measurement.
{"formula": "BaAgTe2", "space_group": "P4/nmm", "property": "band gap", "method": {"name": "HSE06, without phonons or spin–orbit coupling, but for the values that name the coupling", "program": "dft", "known_error": "In our tests HSE06 closed several narrow gaps, of up to 0.3 eV, and an optical one of 0.75 eV. A zero can also be false where the real crystal has a lower symmetry."}, "notes": ["The calculation keeps the crystal's symmetry, so it could miss a gap that needs orbitals or charges to order, or atoms to pair."], "values": {"band_gap_eV": 0.0, "band_gap_with_spin_orbit_eV": 0.0}, "structure": {"origin_choice": 2, "cell": {"a": 4.706, "c": 11.246}, "sites": [["Ag", "2a", 0.75, 0.25, 0], ["Ba", "2c", 0.25, 0.25, 0.2726], ["Te", "2b", 0.75, 0.25, 0.5], ["Te", "2c", 0.25, 0.25, 0.8481]], "relaxed_in": "r²SCAN+rVV10", "starting_structure": "a calculated one from the Alexandria database"}, "ground_state": {"method": "r²SCAN+rVV10", "program": "dft", "energy_above_hull_meV_per_atom": 37, "band_gap_eV": 0.0, "band_gap_with_spin_orbit_eV": 0.0, "magnetic_order": "none"}, "notes_on_the_results": {"notes": ["When HSE06 is made self-consistent with spin–orbit coupling, there is still no gap."]}, "run_times": {"this_property": ["HSE06 single point with band energies (8 atoms, 64 k-points, bands at 3 k-points): 20 s on 16 vCPUs (AMD EPYC).", "HSE06 single point (8 atoms, 64 k-points): 16 s on 16 vCPUs (AMD EPYC).", "r²SCAN+SOC single point with band energies (8 atoms, 100 k-points, with a search for the band edges over many further k-points): 11 s on 16 vCPUs (AMD EPYC).", "HSE06+SOC single point (8 atoms, 64 k-points): 2.1 min on 16 vCPUs (AMD EPYC).", "r²SCAN single point, 2 runs (8 atoms): 8 s (36 k-points) and 15 s (384 k-points) on 4 vCPUs (AMD EPYC).", "r²SCAN single point with band energies (8 atoms, 196 k-points, bands at 101 k-points): 11 s on 16 vCPUs (AMD EPYC).", "Together these used 50 vCPU-minutes."]}}